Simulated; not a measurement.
{"formula": "(NO2)AsF6", "space_group": "C2/m", "property": "orbital make-up of the electronic states", "method": {"name": "r²SCAN+rVV10, with Löwdin's projections of the states", "program": "our DFT code", "known_error": "In our tests on 61 crystals, our DFT code and VASP agreed within 0.05 eV on a centre and 1 point on a share nine times in ten, but another choice of orbitals often changes a share by 10 to 60% of itself, and typically moves a centre by 0.1 eV, or by 0.3 for an early metal's d and 0.7 for a metal's p."}, "notes": ["Our DFT code projects the states on free atoms' orbitals, made orthogonal by Löwdin's method, and our own script averages over energy, so counts and shares are approximate.", "A shell's centre is the mean energy of the middle 80% of its filled states, over all its element's atoms, and its marks are the means around their 10% and 90% points. Its count includes its share of the bonds, so a formally empty shell has one too.", "Energies are from the valence-band top, and states are counted down to −12 eV, or −17 for As 4s. A shell may have gaps between its marks, so its centre is a mean and needn't be a level. Weight in a distant band can pull a mark far out, and the centre too.", "The shares of the highest filled and the lowest empty state are means over any states that are degenerate with them. Those within 0.3 eV can differ, since a flatter band nearby can outweigh that state.", "The rest of the states lies in shells that aren't named, such as most elements' outer s, or in no orbital, as between the atoms.", "The remaining notes are on the crystal's structure and ground state.", "In a crystal of molecules, the gap in r²SCAN+rVV10 was typically 35 to 45% narrower than by G₀W₀ in our tests."], "caution": "Some of these results are doubtful; see the notes after them.", "structure": {"cell": {"a": 6.436, "b": 7.062, "c": 5.337, "beta": 98.92}, "sites": [["As", "2a", 0, 0, 0], ["N", "2d", 0, 0.5, 0.5], ["O", "4i", 0.3421, 0, 0.5614], ["F", "4i", 0.2733, 0, 0.0439], ["F", "8j", -0.005, 0.1729, 0.7668]], "relaxed_in": "r²SCAN+rVV10", "starting_structure": "a calculated one from the Materials Project"}, "values": {"filled_shells": {"As 4s": {"electrons_per_atom": 0.6, "centre_eV": -8.27, "lower_mark_eV": -8.7, "upper_mark_eV": -8.2}, "As 4p": {"electrons_per_atom": 0.9, "centre_eV": -4.56, "lower_mark_eV": -4.7, "upper_mark_eV": -3.8}, "N 2p": {"electrons_per_atom": 2.2, "centre_eV": -9.54, "lower_mark_eV": -9.6, "upper_mark_eV": -9.2}, "O 2p": {"electrons_per_atom": 3.9, "centre_eV": -6.45, "lower_mark_eV": -10.1, "upper_mark_eV": -3.6}, "F 2p": {"electrons_per_atom": 5.6, "centre_eV": -1.7, "lower_mark_eV": -4.7, "upper_mark_eV": -0.3}}, "shares_within_0.3_eV_of_the_valence_band_top_percent": {"F 2p": 100}, "shares_within_0.3_eV_of_the_conduction_band_bottom_percent": {"O 2p": 54, "N 2p": 44, "F 2p": 1, "the rest": 1}, "shares_of_the_highest_filled_state_percent": {"F 2p": 100}, "shares_of_the_lowest_empty_state_percent": {"O 2p": 55, "N 2p": 43, "the rest": 1}}, "ground_state": {"method": "r²SCAN+rVV10", "program": "our DFT code", "energy_above_hull_meV_per_atom": 0, "magnetic_order": "none"}, "notes_on_the_results": {"notes": ["What a shell has below the lowest energy that is counted, as in the 2s bands of N, O and F, is left out, so its count can be short. That limit may run through a band here, so the marks and centres of O 2p may depend on it.", "The remaining notes are on the crystal's structure and ground state.", "The crystal's relaxation moved far from the starting structure."]}, "run_times": {"this_property": ["Our DFT code, r²SCAN+rVV10 single point with density of states (10 atoms, 180 k-points, 1,584-point k-mesh for the density of states): 13 s on 16 vCPUs (AMD EPYC)."]}}